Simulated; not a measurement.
{"material": "amorphous Hf₆₀Mg₂₃Ti₁₂Si₅ oxide", "family": "amorphous high-κ oxides", "design": {"base": "Hf", "second": "Si", "second_percent": 5, "third": "Mg", "third_percent": 23, "fourth": "Ti", "fourth_percent": 12, "nitrogen": 0}, "nominal_atomic_percent": {"Hf": 21.66, "Mg": 8.3, "O": 63.9, "Si": 1.81, "Ti": 4.33}, "method": "One cell of this glass, which learned potentials quenched from the melt and DFT then relaxed. One cell's values scatter about the glass's. Springs kept the hot anions from pairing. So fast a quench leaves more disorder than a real glass has, and the composition may really crystallise or unmix. VASP then calculated the cells in r²SCAN+rVV10 at one k-point, without spin. A cell counts as relaxed if no force is over 0.15 eV/Å. A learned potential proposes how the ions follow a strain or a field, and directions in which it slides are pinned. That can leave one cell's modulus a fifth too high. The moduli are Voigt's averages, an upper bound. Neighbours are counted within 1.32 times the cation's usual distance to its three nearest anions, and their means are over the cations. The mean bond length averages each kind of bond's median. The formation energy is from the elements' crystals and molecules, whose runs had their own cutoff and k-meshes, with no correction. The electrons' responses are plain r²SCAN's. The spectrum is of independent electrons on a finer mesh, with the empty bands raised by HSE06's shift. Tauc's line is fitted where α is 30,000 to 200,000 per cm, and no gap is given where it ends well below the cells' lowest transitions. The index is at 633 nm, from ε∞ in a finite field, with that spectrum's dispersion.", "check_against_measurements": {"summary": "Against measurements on dense films and bulk glasses of oxides and oxynitrides, this method's mean error, and its root-mean-square error in a change, were: density 1% low and 5% (45 cases); Young's modulus 18% low and 21% (29 cases); index 1% high and 3% (34 cases); dielectric constant κ 3% low and 37% (76 cases); Tauc gap 13% low and 23% (31 cases, and 1 with no value). Over amorphous materials of all sorts, they were 1% high and 2% for 50 bond lengths, and 1% high and 13% for 53 coordination numbers. No formation energy or thermal conductivity was compared.", "properties": {"density": {"bar": "met", "least_change_taken_as_resolved": "12%"}, "Young's modulus": {"bar": "missed, with an error in a change of 21% (23% among films), against a bar of 11% and 64% for predicting no change", "least_change_taken_as_resolved": "26%"}, "refractive index": {"bar": "missed, with an error in a change of 4.1% among films, against a bar of 3.5% and 19% for predicting no change", "least_change_taken_as_resolved": "7%"}, "dielectric constant κ": {"bar": "missed, with an error in a change of 37% (45% among films), against a bar of 15% and 90% for predicting no change", "least_change_taken_as_resolved": "57%"}, "Tauc gap": {"bar": "missed, with an error in a change of 23%, against a bar of 9% and 39% for predicting no change", "least_change_taken_as_resolved": "26%"}, "mean bond length": {"bar": "missed, with an error in a change of 2.7% among films, against a bar of 2% and 22% for predicting no change", "least_change_taken_as_resolved": "4%"}, "mean coordination number": {"bar": "missed, with an error in a change of 13% (15% among films), against a bar of 10% and 69% for predicting no change", "least_change_taken_as_resolved": "17%"}}}, "atoms_in_the_cell": {"Hf": 21, "Mg": 8, "O": 62, "Si": 2, "Ti": 4}, "density_g_per_cm3": 7.277, "youngs_modulus_gpa": 140.006, "mean_coordination": 5.771, "mean_bond_length_angstrom": 2.053, "formation_energy_ev_per_atom": -3.507, "static_dielectric_constant": 17.867, "refractive_index": 2.006, "bulk_modulus_gpa": 132.837, "shear_modulus_gpa": 52.859, "electronic_dielectric_constant": 3.907, "hse06_gap_between_levels_at_gamma_ev": 4.87, "failures": [], "structure_from_the_learned_potential": {"cubic_cell_side_angstrom": 10.598, "positions_angstrom": {"Hf": [[2.767, 5.805, 0.639], [5.364, 3.841, 1.4], [5.666, 6.544, 6.835], [0.538, 0.857, 0.534], [6.423, 2.881, 6.829], [5.771, 9.545, 2.611], [4.399, 1.101, 9.643], [2.207, 5.986, 5.885], [0.38, 2.052, 4.289], [7.933, 3.984, 3.77], [2.808, 2.078, 6.443], [0.406, 9.236, 4.957], [5.444, 6.398, 3.446], [8.575, 7.228, 4.139], [9.959, 2.241, 8.13], [3.045, 0.889, 2.656], [7.539, 1.374, 1.002], [3.625, 4.493, 8.453], [10.351, 7.901, 1.178], [3.719, 9.426, 5.389], [6.356, 8.312, 10.307]], "Mg": [[3.951, 8.166, 8.492], [8.747, 8.166, 7.571], [2.887, 9.332, 0.055], [8.717, 10.28, 3.169], [5.727, 1.799, 4.037], [2.766, 8.396, 2.886], [3.872, 3.888, 4.168], [1.105, 6.948, 8.711]], "O": [[4.044, 5.386, 2.222], [2.76, 0.911, 0.285], [5.783, 7.728, 1.593], [10.023, 0.357, 4.447], [1.214, 4.533, 1.521], [4.053, 4.316, 10.467], [0.97, 9.42, 0.775], [2.603, 4.13, 6.693], [0.615, 2.209, 6.457], [7.253, 2.601, 5.021], [4.714, 2.61, 5.667], [6.642, 10.112, 0.707], [6.692, 6.763, 5.113], [0.432, 6.161, 6.912], [9.381, 8.197, 5.689], [0.493, 6.533, 10.568], [2.138, 8.917, 8.73], [2.438, 2.244, 4.422], [1.942, 5.088, 9.412], [4.688, 9.71, 9.59], [1.134, 1.496, 2.362], [4.662, 0.139, 4.071], [4.842, 8.395, 6.629], [1.663, 6.952, 2.253], [10.005, 8.589, 3.145], [4.507, 8.187, 3.794], [1.426, 5.086, 4.169], [5.799, 4.264, 3.542], [7.418, 8.774, 3.527], [9.338, 0.496, 1.408], [8.387, 7.558, 0.488], [8.372, 3.475, 7.241], [2.114, 7.95, 5.24], [6.43, 5.339, 0.38], [9.912, 6.136, 2.599], [5.725, 7.189, 8.788], [5.664, 2.077, 0.21], [8.009, 6.336, 7.481], [4.194, 5.781, 5.07], [0.383, 0.432, 9.019], [9.154, 4.635, 0.286], [6.977, 0.721, 2.885], [10.298, 8.438, 8.651], [7.386, 3.245, 1.836], [8.912, 5.28, 5.104], [10.261, 4.287, 8.436], [2.11, 10.026, 3.922], [0.736, 9.956, 6.72], [7.559, 9.207, 8.773], [5.536, 4.553, 7.526], [3.778, 9.76, 1.814], [3.398, 7.439, 10.481], [7.476, 5.917, 2.839], [0.301, 2.613, 10.131], [8.385, 1.549, 9.658], [8.701, 0.784, 7.207], [3.356, 0.219, 6.725], [4.328, 2.442, 2.585], [3.499, 2.424, 8.406], [3.409, 6.408, 7.595], [6.004, 1.317, 8.068], [9.721, 3.216, 3.455]], "Si": [[0.744, 9.616, 8.284], [0.838, 5.55, 2.743]], "Ti": [[7.589, 0.391, 8.475], [9.28, 5.209, 6.964], [7.979, 5.781, 1.001], [0.205, 4.461, 10.222]]}}, "structure_relaxed_by_dft": {"cubic_cell_side_angstrom": 10.575, "positions_angstrom": {"Hf": [[2.766, 5.784, 0.639], [5.356, 3.82, 1.383], [5.651, 6.53, 6.812], [0.543, 0.854, 0.535], [6.406, 2.876, 6.813], [5.758, 9.532, 2.615], [4.374, 1.095, 9.594], [2.206, 5.975, 5.864], [0.386, 2.064, 4.267], [7.915, 3.976, 3.743], [2.782, 2.079, 6.433], [0.394, 9.223, 4.94], [5.43, 6.396, 3.421], [8.551, 7.209, 4.138], [9.925, 2.229, 8.119], [3.04, 0.9, 2.65], [7.519, 1.356, 0.992], [3.622, 4.493, 8.43], [10.325, 7.898, 1.169], [3.705, 9.422, 5.384], [6.32, 8.28, 10.292]], "Mg": [[3.951, 8.155, 8.465], [8.737, 8.126, 7.575], [2.893, 9.312, 0.063], [8.694, 10.257, 3.164], [5.725, 1.798, 4.037], [2.745, 8.384, 2.888], [3.885, 3.879, 4.172], [1.116, 6.934, 8.695]], "O": [[4.032, 5.36, 2.222], [2.751, 0.909, 0.285], [5.761, 7.698, 1.609], [10.008, 0.369, 4.425], [1.213, 4.518, 1.51], [4.055, 4.309, 10.434], [0.99, 9.399, 0.782], [2.608, 4.125, 6.663], [0.613, 2.203, 6.44], [7.256, 2.603, 5.012], [4.71, 2.602, 5.658], [6.627, 10.075, 0.715], [6.678, 6.744, 5.095], [0.431, 6.153, 6.903], [9.362, 8.176, 5.69], [0.483, 6.515, 10.545], [2.144, 8.907, 8.72], [2.444, 2.241, 4.407], [1.937, 5.078, 9.391], [4.689, 9.683, 9.575], [1.13, 1.496, 2.358], [4.664, 0.145, 4.078], [4.831, 8.375, 6.611], [1.649, 6.934, 2.246], [9.978, 8.568, 3.135], [4.49, 8.175, 3.794], [1.408, 5.07, 4.166], [5.797, 4.26, 3.529], [7.396, 8.753, 3.526], [9.316, 0.466, 1.392], [8.358, 7.562, 0.487], [8.354, 3.457, 7.24], [2.103, 7.937, 5.217], [6.409, 5.335, 0.385], [9.878, 6.125, 2.593], [5.708, 7.157, 8.767], [5.64, 2.05, 0.2], [7.993, 6.308, 7.465], [4.177, 5.769, 5.058], [0.388, 0.442, 8.998], [9.123, 4.64, 0.27], [6.965, 0.725, 2.882], [10.278, 8.423, 8.657], [7.37, 3.223, 1.823], [8.879, 5.256, 5.093], [10.242, 4.268, 8.416], [2.11, 10.021, 3.922], [0.748, 9.933, 6.702], [7.525, 9.159, 8.744], [5.522, 4.544, 7.503], [3.774, 9.741, 1.816], [3.403, 7.422, 10.457], [7.457, 5.914, 2.832], [0.283, 2.604, 10.115], [8.357, 1.52, 9.629], [8.683, 0.77, 7.175], [3.36, 0.226, 6.746], [4.338, 2.433, 2.585], [3.465, 2.435, 8.393], [3.389, 6.403, 7.577], [5.986, 1.318, 8.046], [9.71, 3.228, 3.414]], "Si": [[0.747, 9.599, 8.267], [0.824, 5.529, 2.735]], "Ti": [[7.566, 0.365, 8.437], [9.267, 5.19, 6.943], [7.96, 5.784, 0.997], [0.204, 4.454, 10.194]]}}, "run_times": ["melt and quench on the learned potential PET-MAD-S 1.6 (with VASP's single points, to correct its pressure), 6 runs (97 to 102 atoms): 5,186 to 7,651 s each on 4 vCPUs (AMD EPYC).", "r²SCAN+rVV10 relaxation in VASP, 6 runs (97 to 102 atoms): 378 to 1,944 s each on 16 vCPUs (AMD EPYC, Intel Xeon).", "r²SCAN response to a field in VASP, 4 runs (97 to 102 atoms): 788 to 1,543 s each on 16 vCPUs (AMD EPYC, Intel Xeon).", "r²SCAN+rVV10 force constants in VASP, 4 runs (97 to 102 atoms): 748 to 961 s each on 16 vCPUs (AMD EPYC).", "r²SCAN+rVV10 elastic constants in VASP, 6 runs (97 to 102 atoms): 802 to 1,901 s each on 16 vCPUs (AMD EPYC, Intel Xeon).", "HSE06 levels in VASP, 4 runs (97 to 102 atoms): 127 to 224 s each on 16 vCPUs (AMD EPYC, Intel Xeon).", "r²SCAN optical spectrum in VASP, 4 runs (97 to 102 atoms): 466 to 916 s each on 16 vCPUs (AMD EPYC, Intel Xeon)."]}